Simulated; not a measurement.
{"subject": "A step of wet etching: the Si–O bond of Si(OH)₃–OHf(OH)₃, attacked in water by HF₂⁻, with 3 further water molecules", "context": "The cluster is a free molecule that stands for one site of a silicate of Hf, with no lattice to hold it. A metal starts with at most four neighbours here, fewer than it has in many solids, and so may react far more easily than its film. Its levels include its uptake of water, which is taken to be fast, so they aren't like for like with a nonmetal's. It can take up only the case's own few waters, which it shares with any second metal, so it may still have too few. The etchant is met in buffered and dilute HF. Clusters and etchants are crossed systematically, so this needn't be a workable etch, and one step's rate isn't a film's etch rate.", "cluster_smiles": "[OH][Hf]([OH])([OH])[O:2][Si:1](O)(O)O", "etchant_smiles": "[F-:3].F", "numbered_atoms": "1 is the centre, 2 leaves it, and 3 or an atom like it attacks. Protons on N, O, S and halogens are free to move, so the names are of the starting forms.", "total_charge": -1, "method": {"search": "A learned potential (OrbMol-v2), with a correction for the solvent that we fitted to DFT, searched at random for the complexes, intermediates and saddles, with protons passing directly or by way of the other molecules. It kept only paths on which the named etchant breaks the named bond, though a water may bind the centre too, and which leave the cluster's other bonds whole. So an attack by another of the molecules, on another bond or on a capping group may be faster. It also left out structures with a further bridge to a metal, which can be much lower. Most of that search ran on a quicker network that we taught to copy the potential, which then refined the lowest. A second search tried more of the waters on each metal, and other ways of sharing them and their protons, at the minima and saddles of the likelier paths, and a third did so again at those that then seemed to decide the barrier. DFT converged those that seemed clearly lower, and ωB97M-V chose among them. B3LYP-D4 binds each of a metal's ligands about 10 kJ/mol more weakly than ωB97M-V. That, and its liking for H₃O⁺, were then allowed for in choosing those forms, the paths and the side wells. All structures are closed shells, so no path by way of radicals, or of the solid's own electrons and holes, was searched.", "structures_and_vibrations": "B3LYP-D4 in PySCF, in a C-PCM continuum of water with SMD's radii (but at least 2 Å for metals), then converged the lowest candidates, followed each saddle downhill to both its ends by relaxations in short steps, and gave the vibrations, by differences of its forces. Its basis is def2-SVP on H to F, and def2-TZVP on heavier atoms without the main groups' f functions, with diffuse functions on N, chalcogens and halogens. Every structure, vibration and energy here is from DFT or beyond. ", "energies": "Final energies are single points by PySCF, in the def2-TZVPD basis with density fitting, in SMD's continuum of water at 25 °C, with SMD18's radii for Br and I and at least 2 Å for each metal. Elements past Kr have def2's scalar-relativistic core potentials, and there is no other relativity, no spin–orbit coupling and no counterpoise correction. The second continuum is C-PCM, with 1.2 times the van der Waals radii (1.32 Å for H, and at least 2.4 Å for metals) and no surface tensions. The values in a vacuum are on the same structures. There most ions with two or more negative charges don't bind their last electrons, which only the basis holds in. CCSD(T) is a composite estimate of its basis limit in a vacuum, with ωB97M-V's solvation energy added: Hartree–Fock in quadruple zeta, MP2's correlation extrapolated from triple and quadruple zeta (both by PySCF), and Psi4's DLPNO-CCSD(T) less its local MP2 in triple zeta, with its normal cut-offs, but for a tight one on pairs and looser ones on triples. The bases are jun-cc-pV(n+d)Z for H, B to F and Al to Cl, cc-pwCVnZ for the d block, and aug-cc-pwCVnZ less its highest diffuse shell for the heavier p block, with core potentials from Cu on. The d block's outer cores and the heavier p block's d shells are correlated, and other cores are frozen. On 14 small reactions of ours, the local approximation was 0.014 eV (0.6% of their mean size) from canonical CCSD(T) on average, and at most 0.04 eV (3%), and bound every complex a little too weakly.", "charges_and_bond_orders": "Charges, Wiberg's bond orders (both in intrinsic atomic orbitals) and frontier levels are ωB97M-V's in SMD. Atoms are numbered by their lines in that point's own structure, and angles are in degrees.", "free_energies": "A free energy adds to each method's energy the zero-point and thermal terms of a rigid rotor and harmonic oscillator, with Grimme's free-rotor entropy for soft modes, at 1 mol/L. Each state is the lowest arrangement that was found for it, with no symmetry number or entropy of conformers, so values are for one bond. Changes of conformer and of hydrogen bonds, the moves of protons away from an intermediate's centre or within the reactants' and products' complexes, and a metal's uptake of water are all taken to be fast.", "barriers_and_rates": "The barrier is the largest rise in free energy along the path, from the separate reactants, their complex, or any intermediate that is reached before that rise's top. B3LYP-D4, with estimated thermal terms, judges which minima off the path are so reached. But where such a minimum seemed deep enough to raise the barrier, and its way in lay within about 30 kJ/mol of that top, ωB97M-V at 25 °C settles it for all methods. Every method's barrier is along the path that is lowest by ωB97M-V, which needn't be its own lowest. Rates are Eyring's, with no tunnelling or recrossing. The continuum is that of pure water at 25 °C at every temperature, which is a rough stand-in for a hot or concentrated bath, and its own entropy is counted in the energy. Bringing molecules together costs a gas's entropy here, so a barrier from the separate reactants probably grows too fast with temperature, by roughly 15 kJ/mol in 100 K, and these rates give no reliable activation energy."}, "known_errors": "These calculations missed their check against measurements, in every method. On 31 measured rates of molecules in water, ωB97M-V's barriers are 13 kJ/mol (17%) off on average, which is over a hundredfold in rate. It orders 49 of 53 clearly different pairs of molecules' rates rightly, but its differences are about as far off as the measured ones are large. Against 19 etch rates of Si, Ge and their compounds, each taken as one site's barrier, it's 27 kJ/mol (30%) off, and orders only 16 of 21 clear pairs rightly, so it doesn't predict selectivities. Its 22 activation energies are 30 kJ/mol (51%) too low on average. No molecule tested an oxidation, fluoride's attack on Si, or any bond of Si or Ge but Si–O, and nothing tested HfO₂, ZrO₂, a low-k film or any III–V compound but AlN. For Si–O bonds, ωB97M-V's barriers are 13 kJ/mol (19%) too high on average for four methylsiloxanes with H₃O⁺ and OH⁻, but 30 (30%) too low against six etch rates of silica. In our own tests, three new searches in place of the one, with an earlier and less thorough way of following them up, moved 102 barriers by 4 kJ/mol (6%) on average, 13 of them by over 10, and by at most 26. Converging and vibrating the structures again in a triple-zeta basis on every atom moved 21 smaller cases' barriers by 1.2 kJ/mol (1.4%) on average, and by at most 4. The forces leave out the grid's response. Adding it, on a finer grid, moved 34 structures' free energies by 0.3 kJ/mol on average (0.4% of a typical barrier), and by at most 3.", "separate_reactants": {"about": "The zero of every level is the cluster alone at 1 mol/L, and the etchant together with its waters at 1 mol/L, each in the continuum. Its metal has taken up no more water there, so the other levels include any that it then binds. The etchant's waters are arranged as in a further search, for forms with fewer hydrogen bonds, whose softer vibrations lower the free energy. ", "cluster": {"centre": "Si2", "centre's_charge": 1.95, "centre's_neighbours": [{"atoms": "Si2–O5", "group": "O(Hf), which leaves", "length_ang": 1.604, "bond_order": 0.79, "charge": -0.96, "hydrogen_bonds_accepted": 0}, {"atoms": "Si2–O1", "group": "OH", "length_ang": 1.641, "bond_order": 0.73, "charge": -0.93, "hydrogen_bonds_accepted": 0, "angle_from_the_leaving_atom": 114}, {"atoms": "Si2–O3", "group": "OH", "length_ang": 1.641, "bond_order": 0.73, "charge": -0.92, "hydrogen_bonds_accepted": 0, "angle_from_the_leaving_atom": 107}, {"atoms": "Si2–O4", "group": "OH", "length_ang": 1.645, "bond_order": 0.73, "charge": -0.92, "hydrogen_bonds_accepted": 0, "angle_from_the_leaving_atom": 112}], "highest_filled_eV": -11.06, "lowest_empty_eV": 0.476, "imaginary_modes_counted_as_real_per_cm": ["8i"]}, "etchant_with_its_waters": {"molecules": "HF₂⁻ + 3 H₂O", "highest_filled_eV": -11.33, "imaginary_modes_counted_as_real_per_cm": ["52i"]}}, "mechanism": "associative: the centre takes a new group, and the bond breaks afterwards", "lowest_path_found": [{"point": "the reactants' complex", "molecules": "HfSiH₁₁O₉⁺ + 2 F⁻ + H₂O", "free_energy_at_25_C_kJ_per_mol": {"ωB97M-V": -49.9, "PBE0-D3(BJ)": -41.6, "r²SCAN-D4": -59.0, "LC-ωPBE-D3(BJ)": -44.8, "ωB97M-V in C-PCM": -79.7}, "energy_without_thermal_terms_by_ωB97M-V_kJ_per_mol": -152.4, "centre": "Si6", "centre's_charge": 1.92, "centre's_neighbours": [{"atoms": "Si6–O5", "group": "O(Hf), which leaves", "length_ang": 1.612, "bond_order": 0.79, "charge": -0.95, "hydrogen_bonds_accepted": 0}, {"atoms": "Si6–O7", "group": "OH", "length_ang": 1.645, "bond_order": 0.73, "charge": -0.94, "hydrogen_bonds_accepted": 0, "angle_from_the_leaving_atom": 112}, {"atoms": "Si6–O8", "group": "OH", "length_ang": 1.642, "bond_order": 0.74, "charge": -0.96, "hydrogen_bonds_accepted": 0, "angle_from_the_leaving_atom": 110}, {"atoms": "Si6–O9", "group": "OH", "length_ang": 1.644, "bond_order": 0.73, "charge": -0.92, "hydrogen_bonds_accepted": 0, "angle_from_the_leaving_atom": 113}]}, {"point": "saddle 1", "what": "Between the two ends of its descents, Si6–F11 forms and H26 moves from F10 to O5.", "unstable_mode_per_cm": "170i", "that_mode_mostly_changes": ["Si6–F11"], "free_energy_at_25_C_kJ_per_mol": {"ωB97M-V": 6.1, "PBE0-D3(BJ)": 25.0, "r²SCAN-D4": 2.1, "LC-ωPBE-D3(BJ)": 18.0, "ωB97M-V in C-PCM": -18.8}, "energy_without_thermal_terms_by_ωB97M-V_kJ_per_mol": -94.6, "centre": "Si6", "centre's_charge": 1.89, "centre's_neighbours": [{"atoms": "Si6–O5", "group": "O(Hf), which leaves", "length_ang": 1.643, "bond_order": 0.71, "charge": -0.94, "hydrogen_bonds_accepted": 1}, {"atoms": "Si6–O7", "group": "OH", "length_ang": 1.698, "bond_order": 0.63, "charge": -0.91, "hydrogen_bonds_accepted": 1, "angle_from_the_leaving_atom": 97}, {"atoms": "Si6–O8", "group": "OH", "length_ang": 1.666, "bond_order": 0.71, "charge": -0.91, "hydrogen_bonds_accepted": 1, "angle_from_the_leaving_atom": 117}, {"atoms": "Si6–O9", "group": "OH", "length_ang": 1.659, "bond_order": 0.73, "charge": -0.92, "hydrogen_bonds_accepted": 0, "angle_from_the_leaving_atom": 119}, {"atoms": "Si6–F11", "group": "F", "length_ang": 2.123, "bond_order": 0.25, "charge": -0.68, "hydrogen_bonds_accepted": 1, "angle_from_the_leaving_atom": 86}], "other_changing_bonds": [{"atoms": "O5–H26", "length_ang": 1.33, "bond_order": 0.3}, {"atoms": "F10–H26", "length_ang": 1.056, "bond_order": 0.5}]}, {"point": "intermediate 1", "what": "an adduct", "molecules": "HfSiH₁₁O₉F + F⁻ + H₂O", "free_energy_at_25_C_kJ_per_mol": {"ωB97M-V": -27.5, "PBE0-D3(BJ)": -10.5, "r²SCAN-D4": -31.9, "LC-ωPBE-D3(BJ)": -18.3, "ωB97M-V in C-PCM": -47.2}, "energy_without_thermal_terms_by_ωB97M-V_kJ_per_mol": -132.1, "centre": "Si6", "centre's_charge": 1.9, "centre's_neighbours": [{"atoms": "Si6–O5", "group": "OH(Hf), which leaves", "length_ang": 1.892, "bond_order": 0.41, "charge": -0.82, "hydrogen_bonds_accepted": 0}, {"atoms": "Si6–O7", "group": "OH", "length_ang": 1.686, "bond_order": 0.68, "charge": -0.94, "hydrogen_bonds_accepted": 0, "angle_from_the_leaving_atom": 85}, {"atoms": "Si6–O8", "group": "OH", "length_ang": 1.661, "bond_order": 0.73, "charge": -0.96, "hydrogen_bonds_accepted": 0, "angle_from_the_leaving_atom": 92}, {"atoms": "Si6–O9", "group": "OH", "length_ang": 1.659, "bond_order": 0.72, "charge": -0.95, "hydrogen_bonds_accepted": 0, "angle_from_the_leaving_atom": 91}, {"atoms": "Si6–F11", "group": "F", "length_ang": 1.716, "bond_order": 0.49, "charge": -0.66, "hydrogen_bonds_accepted": 0, "angle_from_the_leaving_atom": 176}]}, {"point": "saddle 2", "what": "Between the two ends of its descents, Si6–O5 breaks.", "unstable_mode_per_cm": "147i", "that_mode_mostly_changes": ["O5–Si6"], "free_energy_at_25_C_kJ_per_mol": {"ωB97M-V": -20.5, "PBE0-D3(BJ)": -2.9, "r²SCAN-D4": -25.5, "LC-ωPBE-D3(BJ)": -7.9, "ωB97M-V in C-PCM": -45.0}, "energy_without_thermal_terms_by_ωB97M-V_kJ_per_mol": -123.4, "centre": "Si6", "centre's_charge": 1.93, "centre's_neighbours": [{"atoms": "Si6–O5", "group": "OH(Hf), which leaves", "length_ang": 2.266, "bond_order": 0.23, "charge": -0.84, "hydrogen_bonds_accepted": 0}, {"atoms": "Si6–O7", "group": "OH", "length_ang": 1.66, "bond_order": 0.71, "charge": -0.93, "hydrogen_bonds_accepted": 0, "angle_from_the_leaving_atom": 82}, {"atoms": "Si6–O8", "group": "OH", "length_ang": 1.637, "bond_order": 0.77, "charge": -0.95, "hydrogen_bonds_accepted": 0, "angle_from_the_leaving_atom": 86}, {"atoms": "Si6–O9", "group": "OH", "length_ang": 1.635, "bond_order": 0.76, "charge": -0.95, "hydrogen_bonds_accepted": 0, "angle_from_the_leaving_atom": 86}, {"atoms": "Si6–F11", "group": "F", "length_ang": 1.66, "bond_order": 0.53, "charge": -0.64, "hydrogen_bonds_accepted": 0, "angle_from_the_leaving_atom": 176}], "other_imaginary_modes_counted_as_real_per_cm": ["25i"]}, {"point": "the products' complex", "molecules": "HfH₆O₅F⁻ + SiH₃O₃F + 2 H₂O", "free_energy_at_25_C_kJ_per_mol": {"ωB97M-V": -61.9, "PBE0-D3(BJ)": -49.1, "r²SCAN-D4": -70.0, "LC-ωPBE-D3(BJ)": -49.4, "ωB97M-V in C-PCM": -95.2}, "energy_without_thermal_terms_by_ωB97M-V_kJ_per_mol": -163.8, "centre": "Si6", "centre's_charge": 1.99, "centre's_neighbours": [{"atoms": "Si6–O5", "group": "OH₂(Hf), which leaves", "length_ang": 5.737, "bond_order": 0, "charge": -0.73, "hydrogen_bonds_accepted": 0}, {"atoms": "Si6–O7", "group": "OH", "length_ang": 1.628, "bond_order": 0.77, "charge": -0.96, "hydrogen_bonds_accepted": 0}, {"atoms": "Si6–O8", "group": "OH", "length_ang": 1.625, "bond_order": 0.77, "charge": -0.96, "hydrogen_bonds_accepted": 0}, {"atoms": "Si6–O9", "group": "OH", "length_ang": 1.627, "bond_order": 0.77, "charge": -0.96, "hydrogen_bonds_accepted": 0}, {"atoms": "Si6–F10", "group": "F", "length_ang": 1.608, "bond_order": 0.62, "charge": -0.59, "hydrogen_bonds_accepted": 0}]}], "barrier": {"at_25_C_kJ_per_mol": {"ωB97M-V": 56.0, "PBE0-D3(BJ)": 66.6, "r²SCAN-D4": 61.1, "LC-ωPBE-D3(BJ)": 62.8, "ωB97M-V in C-PCM": 60.8}, "range_over_the_methods_kJ_per_mol": 10.6, "that_range_as_percent_of_ωB97M-V's_barrier": 19, "by_ωB97M-V_it_runs": "from the reactants' complex to saddle 1", "its_parts_by_ωB97M-V_kJ_per_mol": {"energy_in_a_vacuum": 85.1, "the_continuum": -27.3, "zero_point_energy": -4.1, "thermal_enthalpy": -1.3, "minus_T_times_entropy": 3.7}, "the_same_rise_by_the_structures'_B3LYP-D4_kJ_per_mol": 77.3}, "rates": [{"celsius": 25, "barrier_by_ωB97M-V_kJ_per_mol": 56.0, "log10_of_the_rate_per_second_with_1_mol_per_L_of_etchant": {"ωB97M-V": 3.0, "PBE0-D3(BJ)": 1.1, "r²SCAN-D4": 2.1, "LC-ωPBE-D3(BJ)": 1.8, "ωB97M-V in C-PCM": 2.1}}, {"celsius": 80, "barrier_by_ωB97M-V_kJ_per_mol": 56.4, "log10_of_the_rate_per_second_with_1_mol_per_L_of_etchant": {"ωB97M-V": 4.5, "PBE0-D3(BJ)": 3.0, "r²SCAN-D4": 3.8, "LC-ωPBE-D3(BJ)": 3.5, "ωB97M-V in C-PCM": 3.8}}], "net_reaction": {"about": "That bond's reaction with the neutral reagent, between separate molecules in the continuum with no explicit water, each at 1 mol/L but for water, which is pure. Against eight measured equilibria, ωB97M-V's net reactions are 28 kJ/mol (109%) too favourable for the four in which HF replaces a borate's OH, and 6 (47%) off on average for the rest. Against the NBS tables (Wagman et al., J. Phys. Chem. Ref. Data 11, Suppl. 2, 1982), ωB97M-V in SMD hydrates a lone HF 14 kJ/mol (43%) too weakly, and a water 4 kJ/mol (16%) too strongly, which by itself makes the side with HF too high.", "smiles": "F + O[Si](O)(O)[O][Hf]([OH])([OH])[OH] >> O[Si](O)(O)F + [OH][Hf]([OH])([OH])[OH]", "free_energy_at_25_C_kJ_per_mol": {"ωB97M-V": -19.0, "PBE0-D3(BJ)": -17.5, "r²SCAN-D4": -23.0, "LC-ωPBE-D3(BJ)": -16.0, "CCSD(T)": -17.5, "ωB97M-V in C-PCM": -16.3}, "energy_without_thermal_terms_by_ωB97M-V_kJ_per_mol": -6.5}, "other_saddles_or_held_points": {"about": "These are the structures' own B3LYP-D4 energies, with no thermal terms, above the reactants' complex. None is on the paths above.", "list": [{"between": ["the reactants' complex", "an adduct"], "is_a_saddle": true, "energy_kJ_per_mol": 48.0, "changing_bonds_ang": ["Si–F 2.09"]}, {"between": ["intermediate 1", "an adduct"], "is_a_saddle": true, "energy_kJ_per_mol": 91.8, "changing_bonds_ang": ["O–H 2.03", "F–H 0.95"]}]}, "starts_in_the_search": 9075, "series": ["Si(OH)₃ bound to a metal through O, in which what changes is the group that leaves", "Si(OH)₃–OHf(OH)₃ with each etchant"], "structures_ang": {"the separate cluster": ["O -0.300 -2.809 -0.740", "Si 0.590 -1.443 -0.924", "O 2.112 -1.805 -0.427", "O 0.526 -1.087 -2.529", "O 0.088 -0.215 -0.023", "Hf -0.553 1.296 1.098", "O 0.951 2.336 1.858", "O -1.568 0.622 2.669", "O -1.733 2.408 -0.042", "H -1.202 -2.825 -1.094", "H 2.586 -2.518 -0.880", "H 0.866 -0.228 -2.821", "H 1.786 2.543 1.414", "H -2.503 0.371 2.677", "H -1.649 3.352 -0.239"], "the reactants' complex": ["O 2.523 1.892 -0.093", "Hf 0.408 1.411 0.517", "O 0.729 1.850 2.447", "O -0.157 3.269 0.019", "O -1.356 0.461 0.646", "Si -2.503 -0.666 0.528", "O -2.026 -2.087 1.209", "O -2.936 -0.873 -1.042", "O -3.852 -0.292 1.390", "F -0.747 -1.301 -2.379", "F 3.836 -0.144 0.162", "O 0.166 -2.649 -0.386", "O 0.382 0.806 -1.668", "O 1.427 -0.583 0.783", "H 2.927 2.664 0.333", "H 0.953 1.243 3.165", "H -0.327 3.647 -0.854", "H -1.243 -2.482 0.764", "H -2.163 -1.028 -1.653", "H -4.260 0.573 1.242", "H 3.185 1.089 -0.005", "H -0.145 -2.240 -1.245", "H 0.615 -3.477 -0.612", "H -0.062 -0.058 -1.987", "H 1.189 0.927 -2.190", "H 1.026 -1.384 0.352", "H 2.412 -0.567 0.558"], "saddle 1": ["O -1.958 -0.984 -1.779", "Hf 0.320 -0.863 -1.286", "O 0.358 0.635 -2.659", "O 2.199 -0.648 -0.622", "O -0.407 0.340 0.343", "Si 0.199 0.839 1.786", "O 0.457 2.460 1.353", "O 1.786 0.450 2.115", "O -0.857 1.122 3.035", "F -2.591 1.119 -0.207", "F -0.093 -1.168 2.415", "O 0.994 3.018 -1.328", "O -0.258 -2.421 0.270", "O 0.595 -2.443 -2.501", "H -2.394 -1.820 -1.552", "H -0.356 0.789 -3.293", "H 2.398 -0.222 0.230", "H 0.854 3.028 2.027", "H 1.865 -0.437 2.497", "H -1.129 0.297 3.465", "H -2.470 -0.275 -1.328", "H 0.814 2.822 -0.382", "H 0.762 2.188 -1.804", "H 0.242 -3.250 0.286", "H -0.207 -2.003 1.198", "H -1.617 0.820 0.073", "H 0.494 -3.392 -2.353"], "intermediate 1": ["O -0.345 2.081 0.257", "Hf 1.082 0.871 -1.040", "O 1.286 2.505 -2.172", "O 2.204 -0.350 -2.180", "O 0.260 -0.748 0.175", "Si 0.533 -1.711 1.780", "O 0.387 -3.086 0.816", "O -0.837 -1.059 2.457", "O 2.000 -0.970 2.004", "F -2.235 0.865 1.308", "F 0.789 -2.679 3.174", "O -2.954 -0.234 -0.897", "O -0.804 0.411 -2.232", "O 2.498 1.174 0.394", "H -0.672 2.918 -0.104", "H 0.722 3.240 -2.444", "H 2.394 -1.277 -1.983", "H 0.432 -3.903 1.335", "H -1.315 -0.348 1.964", "H 2.225 -0.214 1.412", "H -1.140 1.611 0.706", "H -3.024 -1.191 -0.764", "H -2.730 0.150 0.002", "H -1.664 0.157 -1.764", "H -1.033 1.034 -2.939", "H -0.492 -1.170 -0.270", "H 2.432 1.923 1.004"], "saddle 2": ["O -0.645 1.863 0.154", "Hf 1.012 0.822 -0.990", "O 1.114 2.596 -1.951", "O 2.151 -0.242 -2.273", "O 0.373 -0.797 0.219", "Si 0.708 -1.646 2.294", "O 1.008 -3.025 1.419", "O -0.846 -1.227 2.592", "O 1.893 -0.529 2.437", "F -2.345 0.428 1.264", "F 0.968 -2.378 3.761", "O -2.823 -0.764 -0.966", "O -0.793 0.248 -2.308", "O 2.417 1.162 0.455", "H -1.073 2.644 -0.227", "H 0.561 3.388 -1.936", "H 2.375 -0.001 -3.181", "H 1.008 -2.869 0.464", "H -1.351 -0.597 2.011", "H 2.074 0.108 1.694", "H -1.365 1.309 0.626", "H -3.700 -0.519 -1.295", "H -2.726 -0.313 -0.078", "H -0.577 -0.362 -3.030", "H -1.602 -0.137 -1.845", "H -0.446 -1.212 -0.089", "H 2.630 2.048 0.779"], "the products' complex": ["O -2.131 -0.849 0.752", "Hf -0.751 0.652 0.479", "O -2.089 2.197 0.432", "O -0.632 0.352 -1.567", "O 0.926 2.197 0.024", "Si -0.597 -3.136 -1.441", "O -1.753 -3.243 -0.300", "O 0.886 -2.921 -0.812", "O -0.955 -2.043 -2.591", "F -0.574 -4.565 -2.178", "F -0.394 1.150 2.440", "O 1.248 3.293 2.509", "O 0.834 -0.791 0.703", "O 2.916 0.427 -0.492", "H -3.074 -0.631 0.774", "H -2.536 2.497 -0.371", "H 0.944 -2.117 -0.198", "H -1.961 -2.369 0.153", "H 1.755 1.720 -0.241", "H -0.851 -1.088 -2.281", "H 1.156 2.740 0.818", "H 0.602 2.581 2.711", "H 0.772 4.121 2.676", "H -0.021 0.865 -2.115", "H 1.095 -1.027 1.605", "H 2.218 -0.149 -0.075", "H 2.968 0.138 -1.415"]}, "run_times": ["search by a learned potential (OrbMol-v2) plus a model of solvation (27 atoms): 938 s on 32 vCPUs (AMD EPYC).", "convergence of saddles, with the descents to their ends, by B3LYP-D4 in C-PCM water, in PySCF, 5 runs (27 atoms): 661 to 1,005 s each on 16 vCPUs (AMD EPYC, Intel Xeon).", "relaxation of the lowest candidates by B3LYP-D4 in C-PCM water, in PySCF, 4 runs (27 atoms): 106 to 584 s each on 16 vCPUs (AMD EPYC, Intel Xeon).", "search by a learned potential (OrbMol-v2) plus a model of solvation, 5 runs (12 to 27 atoms): 138 to 1,394 s each on 16 vCPUs (AMD EPYC, Intel Xeon).", "vibrations by B3LYP-D4 in C-PCM water, in PySCF, 6 runs (27 atoms): 635 to 1,154 s each on 32 vCPUs (AMD EPYC, Intel Xeon).", "def2-TZVPD single points in PySCF, in four functionals in SMD water, and in ωB97M-V also in C-PCM and a vacuum, 7 runs (27 atoms): 692 to 917 s each on 8 vCPUs (AMD EPYC, Intel Xeon).", "relaxation of the lowest candidates by B3LYP-D4 in C-PCM water, in PySCF (15 atoms): 341 s on 8 vCPUs (AMD EPYC).", "vibrations by B3LYP-D4 in C-PCM water, in PySCF (15 atoms): 235 s on 16 vCPUs (AMD EPYC).", "relaxation of the lowest candidates by B3LYP-D4 in C-PCM water, in PySCF, 7 runs (2 to 12 atoms): 12 to 189 s each on 4 vCPUs (AMD EPYC, Intel Xeon).", "vibrations by B3LYP-D4 in C-PCM water, in PySCF, 6 runs (2 to 12 atoms): 7 to 189 s each on 4 vCPUs (AMD EPYC, Intel Xeon).", "def2-TZVPD single points in PySCF, in four functionals in SMD water, and in ωB97M-V also in C-PCM and a vacuum, 6 runs (2 to 15 atoms): 11 to 438 s each on 4 vCPUs (AMD EPYC, Intel Xeon).", "search by a learned potential (OrbMol-v2) plus a model of solvation, 3 runs (2 to 9 atoms): 11 to 290 s each on 4 vCPUs (AMD EPYC)."]}